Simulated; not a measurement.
{"material": "amorphous Hf₀.₇Si₀.₃O₂ on monolayer MoTe₂", "family": "amorphous insulators on monolayer channels", "design": {"channel": "MoTe2", "host": "Hf", "guest": "Si", "share": 0.3, "nitrogen": 0}, "what": "one periodic stack of amorphous Hf₀.₇Si₀.₃O₂ and monolayer MoTe₂, with two interfaces", "formula": "Hf33Mo12H8O98Si14Te24", "method": "A stack is periodic, with one perfect trigonal prismatic sheet of 12 formula units between the two faces of a film of the insulator. The film was melted and quenched alone by the learned potential PET-MAD, with every mass set to 25 u, and four hydrogens on each face, which extra anions balance (two H₂O in an oxide). Restraints kept it within 21 Å, the anions apart, and each hydrogen on an anion near its face. That potential, with D3's dispersion, laid the sheet on the film and set the stack's height. Then r²SCAN+rVV10 relaxed its atoms for up to about eight steps at Γ, and r²SCAN at one other k-point lined up the sheet and the film's middle by the potentials at their atoms. The insulator's edges are medians over 6 cells of the glass alone, which PET-MAD quenched and r²SCAN relaxed. They are from PBE0 with 1/ε∞ of exact exchange, in one snapshot of PET-MAD's zero-point and 300 K vibrations. The sheet is cut from the 2H crystal, as r²SCAN+rVV10 relaxes that. Its edges are the free sheet's in HSE06, each moved as spin–orbit coupling moves r²SCAN's. The code is our DFT code, but for the crystal, the spin–orbit shifts and the glass's ε∞, which are VASP's.", "check_against_measurements": {"summary": "This method failed its check, against 20 barriers for holes by photoemission on MoS₂ and WS₂ of one or more layers. A change of insulator was 1.31 eV off (root mean square), where 0.5 was allowed and predicting no change gives 1.28. The values were 1.0 eV off, and the worst, one each of TiO₂ and ZnO, 2.5 eV. Three changes of channel on silica were 0.95 eV off, against 0.57. Six conduction edges by internal photoemission were from 0.4 eV too low to 1.4 eV too high. These figures are from before hydrogen was tethered to the anions in the melt. The channel's gap, which the barrier for electrons subtracts, is unchecked, as are the density, the permittivity and the bonds.", "properties": {}}, "caveats": ["The barriers rest on the dipoles of the film's faces, which the potential and the assumed amount of hydrogen set, and the standard errors leave that out. The potential feels no long-range field, and nothing keeps a film unpolarised. So a stack's barriers are for the film's middle, between faces whose own can differ by 2 eV. An insulator that is grown on a sheet may meet it quite differently, and its screening of the sheet's gap isn't included.", "A stack has a gap if r²SCAN gives it over 0.3 eV at its one k-point. The others are averaged in, and the mean is unsound if they are the majority.", "By our own rule, a cell is partly crystallised if its cations' strongest Bragg peak is over half a perfect crystal's. Glassy ones have 0.15 to 0.4 of it, and some lie between.", "The hybrid's gaps of these glasses can miss those of real films by about 2 eV either way. Silica's is 9.9 eV against a measured 8.9 (Afanas'ev and Stesmans, 2000).", "The quick quench leaves defects in some films, such as molecules of water, or silicon with under four anions."], "this_stack": {"electron_barrier_ev": 1.928, "hole_barrier_ev": 3.6, "r2scan_gap_at_one_k_point_ev": 1.536}, "mean_of_all_stacks": {"electron_barrier_ev": 1.743, "hole_barrier_ev": 3.784, "percent_with_a_gap": 100.0}, "partly_crystallised": false, "strongest_bragg_peak_of_the_cations": 0.219, "closest_pair_across_without_hydrogen": {"atoms": "Te–O", "angstrom": 3.22}, "hydrogens_on_no_anion": 0, "oxygens_with_two_or_more_hydrogens": 1, "silicons_with_under_four_anions": 0, "quench_ps": 13.8, "structure_from_learned_potential": {"lattice_angstrom": [[12.271, 0.0, 0.0], [-6.135, 10.627, 0.0], [0.0, 0.0, 28.541]], "sites_fractional": [["Mo", 0.1664, 0.6732, 0.0589], ["Te", 0.8326, 0.3397, 0.9961], ["Te", 0.8327, 0.3398, 0.1217], ["Mo", 0.3325, 0.006, 0.0589], ["Te", 0.9997, 0.6734, 0.9964], ["Te", 0.9996, 0.6726, 0.1219], ["Mo", 0.1657, 0.1731, 0.0589], ["Te", 0.8334, 0.8396, 0.9959], ["Te", 0.8313, 0.8392, 0.1217], ["Mo", 0.3316, 0.5053, 0.0578], ["Te", 0.9992, 0.1728, 0.996], ["Te", 0.9988, 0.1727, 0.1219], ["Mo", 0.4988, 0.8403, 0.0576], ["Te", 0.1647, 0.506, 0.9955], ["Te", 0.1666, 0.5061, 0.1215], ["Mo", 0.4984, 0.3392, 0.0591], ["Te", 0.1654, 0.0056, 0.9962], ["Te", 0.1662, 0.0068, 0.122], ["Mo", 0.6659, 0.6732, 0.0583], ["Te", 0.3322, 0.3381, 0.9955], ["Te", 0.332, 0.3405, 0.1216], ["Mo", 0.8325, 0.0063, 0.0587], ["Te", 0.499, 0.6725, 0.9951], ["Te", 0.4977, 0.6729, 0.1197], ["Mo", 0.666, 0.1732, 0.0589], ["Te", 0.3312, 0.8395, 0.9953], ["Te", 0.3334, 0.8394, 0.1216], ["Mo", 0.8325, 0.5067, 0.0591], ["Te", 0.499, 0.1726, 0.9961], ["Te", 0.4991, 0.1728, 0.1218], ["Mo", 0.9993, 0.8395, 0.0593], ["Te", 0.6645, 0.5051, 0.9963], ["Te", 0.6653, 0.5069, 0.1216], ["Mo", 0.9994, 0.3395, 0.0589], ["Te", 0.6668, 0.0074, 0.9954], ["Te", 0.6649, 0.0053, 0.1212], ["O", 0.9658, 0.0415, 0.6819], ["O", 0.219, 0.5302, 0.526], ["Si", 0.8726, 0.3208, 0.7544], ["Hf", 0.033, 0.9936, 0.3988], ["O", 0.6503, 0.404, 0.8417], ["O", 0.6884, 0.4271, 0.4688], ["Hf", 0.4246, 0.8409, 0.4305], ["Hf", 0.5118, 0.511, 0.7221], ["Hf", 0.1163, 0.1006, 0.7212], ["Hf", 0.5984, 0.7572, 0.6586], ["Hf", 0.8459, 0.5391, 0.8373], ["O", 0.1313, 0.1972, 0.3809], ["O", 0.3293, 0.6373, 0.2801], ["Hf", 0.8181, 0.7192, 0.5893], ["O", 0.2864, 0.9023, 0.4374], ["O", 0.7188, 0.9347, 0.5206], ["O", 0.1144, 0.921, 0.6989], ["O", 0.1073, 0.4037, 0.3254], ["O", 0.7117, 0.7039, 0.4854], ["O", 0.2219, 0.6109, 0.6184], ["O", 0.2425, 0.5285, 0.8034], ["O", 0.9806, 0.1494, 0.5064], ["O", 0.4445, 0.6187, 0.6945], ["Si", 0.8532, 0.3371, 0.6551], ["O", 0.2136, 0.5156, 0.6901], ["O", 0.8617, 0.5244, 0.3137], ["O", 0.0322, 0.6593, 0.4769], ["Si", 0.79, 0.9348, 0.5682], ["O", 0.2917, 0.4755, 0.3968], ["Hf", 0.5351, 0.5417, 0.3755], ["Si", 0.2337, 0.1415, 0.5869], ["O", 0.9027, 0.7979, 0.7416], ["O", 0.9807, 0.6613, 0.6969], ["O", 0.1502, 0.6611, 0.3552], ["O", 0.7882, 0.2506, 0.4645], ["O", 0.2723, 0.0652, 0.6205], ["O", 0.7684, 0.3675, 0.3928], ["Si", 0.8142, 0.5033, 0.3672], ["O", 0.6428, 0.1028, 0.5484], ["O", 0.8219, 0.682, 0.8206], ["O", 0.8093, 0.3697, 0.7956], ["Hf", 0.6153, 0.2812, 0.7962], ["O", 0.5587, 0.1651, 0.391], ["O", 0.4332, 0.8634, 0.5362], ["O", 0.5052, 0.1013, 0.8093], ["O", 0.9111, 0.2472, 0.6624], ["Hf", 0.6132, 0.5261, 0.4982], ["O", 0.1671, 0.0905, 0.4494], ["O", 0.9191, 0.931, 0.4531], ["Si", 0.5146, 0.0082, 0.5195], ["Si", 0.4474, 0.2495, 0.7008], ["O", 0.7002, 0.81, 0.5986], ["O", 0.4164, 0.7349, 0.3698], ["Hf", 0.1148, 0.7347, 0.411], ["O", 0.2558, 0.6803, 0.4396], ["O", 0.0223, 0.3986, 0.7549], ["O", 0.5238, 0.7777, 0.4603], ["O", 0.5374, 0.3321, 0.7453], ["Hf", 0.3079, 0.9819, 0.677], ["O", 0.239, 0.1248, 0.5302], ["O", 0.4968, 0.4859, 0.4425], ["O", 0.4536, 0.4709, 0.5372], ["O", 0.6762, 0.553, 0.5683], ["Hf", 0.2428, 0.5723, 0.3417], ["Si", 0.0664, 0.7449, 0.5242], ["O", 0.9709, 0.4737, 0.635], ["O", 0.8461, 0.0732, 0.5886], ["O", 0.4974, 0.1696, 0.6728], ["O", 0.9934, 0.1661, 0.2707], ["Hf", 0.1767, 0.3761, 0.743], ["O", 0.4276, 0.0727, 0.5303], ["O", 0.8053, 0.1694, 0.7621], ["Hf", 0.007, 0.2217, 0.336], ["Hf", 0.0429, 0.0309, 0.5121], ["Hf", 0.1987, 0.6692, 0.8048], ["O", 0.5387, 0.0136, 0.4637], ["O", 0.3347, 0.8442, 0.8184], ["Si", 0.7875, 0.7498, 0.779], ["Hf", 0.1149, 0.6244, 0.6799], ["Hf", 0.8116, 0.1317, 0.5071], ["O", 0.1018, 0.2048, 0.7706], ["O", 0.158, 0.2643, 0.6837], ["O", 0.476, 0.5663, 0.3145], ["O", 0.8154, 0.3561, 0.7083], ["O", 0.9201, 0.5938, 0.4043], ["Si", 0.3298, 0.587, 0.6512], ["Hf", 0.302, 0.046, 0.4788], ["O", 0.158, 0.7132, 0.5563], ["O", 0.3057, 0.2914, 0.595], ["O", 0.7834, 0.8768, 0.7928], ["O", 0.435, 0.3466, 0.3725], ["Si", 0.5661, 0.817, 0.356], ["O", 0.4376, 0.7454, 0.6333], ["O", 0.3578, 0.4282, 0.757], ["Hf", 0.3295, 0.8025, 0.5951], ["O", 0.5602, 0.9322, 0.7819], ["O", 0.0755, 0.8643, 0.3866], ["Hf", 0.0703, 0.4949, 0.5712], ["Si", 0.4418, 0.9583, 0.7862], ["O", 0.0325, 0.4405, 0.4369], ["O", 0.6807, 0.5079, 0.3707], ["O", 0.3852, 0.9607, 0.7353], ["Hf", 0.0081, 0.1766, 0.635], ["Hf", 0.5565, 0.1676, 0.6029], ["O", 0.4057, 0.2228, 0.4499], ["O", 0.0309, 0.6138, 0.8294], ["Hf", 0.7087, 0.1425, 0.4036], ["O", 0.8932, 0.8922, 0.5528], ["O", 0.2365, 0.354, 0.4799], ["Hf", 0.5692, 0.3188, 0.4112], ["O", 0.5286, 0.3031, 0.5866], ["O", 0.0948, 0.3459, 0.5857], ["Si", 0.4725, 0.667, 0.2783], ["O", 0.8971, 0.7811, 0.6492], ["O", 0.306, 0.144, 0.7149], ["O", 0.5936, 0.9482, 0.3799], ["O", 0.5765, 0.8078, 0.2997], ["Hf", 0.8828, 0.4485, 0.4615], ["O", 0.685, 0.9016, 0.6986], ["O", 0.4305, 0.9771, 0.6223], ["O", 0.7325, 0.2767, 0.622], ["Hf", 0.2902, 0.2949, 0.4219], ["O", 0.9297, 0.4322, 0.5277], ["Hf", 0.7059, 0.8461, 0.4548], ["O", 0.6415, 0.7541, 0.3837], ["O", 0.1911, 0.6913, 0.7405], ["O", 0.7717, 0.0415, 0.4448], ["Hf", 0.2652, 0.4003, 0.5506], ["O", 0.2178, 0.7993, 0.6523], ["O", 0.6544, 0.6465, 0.7559], ["O", 0.6185, 0.6014, 0.6529], ["O", 0.9402, 0.6954, 0.5548], ["O", 0.5211, 0.6597, 0.2262], ["O", 0.8519, 0.5278, 0.9052], ["O", 0.0972, 0.995, 0.7889], ["O", 0.0832, 0.0973, 0.5869], ["O", 0.9287, 0.008, 0.3459], ["O", 0.3653, 0.5107, 0.6128], ["O", 0.8442, 0.1935, 0.3583], ["Hf", 0.2042, 0.5024, 0.4546], ["O", 0.1238, 0.8929, 0.5096], ["O", 0.4565, 0.3679, 0.6722], ["Hf", 0.5059, 0.4463, 0.6045], ["Hf", 0.7261, 0.9818, 0.7592], ["Si", 0.977, 0.7903, 0.6955], ["H", 0.888, 0.962, 0.318], ["H", 0.0146, 0.2239, 0.245], ["H", 0.6048, 0.7259, 0.2192], ["H", 0.9511, 0.5566, 0.3109], ["H", 0.065, 0.0301, 0.8116], ["H", 0.7694, 0.4856, 0.9191], ["H", 0.3267, 0.5418, 0.8064], ["H", 0.0366, 0.9061, 0.7853]]}, "structure_after_r2scan": {"lattice_angstrom": [[12.271, 0.0, 0.0], [-6.135, 10.627, 0.0], [0.0, 0.0, 28.541]], "sites_fractional": [["Mo", 0.156, 0.7278, 0.0613], ["Te", 0.8218, 0.3918, 0.9991], ["Te", 0.822, 0.3943, 0.1248], ["Mo", 0.3209, 0.0605, 0.0613], ["Te", 0.9891, 0.7287, 0.9987], ["Te", 0.9888, 0.7275, 0.1242], ["Mo", 0.1562, 0.2277, 0.0616], ["Te", 0.8226, 0.8951, 0.9981], ["Te", 0.8204, 0.8932, 0.1244], ["Mo", 0.3207, 0.5602, 0.0608], ["Te", 0.9888, 0.2276, 0.999], ["Te", 0.9887, 0.2271, 0.1244], ["Mo", 0.4882, 0.8963, 0.0603], ["Te", 0.154, 0.5606, 0.998], ["Te", 0.1561, 0.5615, 0.1246], ["Mo", 0.4881, 0.3944, 0.0612], ["Te", 0.1547, 0.061, 0.9983], ["Te", 0.1554, 0.0611, 0.1247], ["Mo", 0.6557, 0.728, 0.0606], ["Te", 0.3215, 0.3937, 0.9981], ["Te", 0.3225, 0.3955, 0.1245], ["Mo", 0.8209, 0.0601, 0.0615], ["Te", 0.4879, 0.7279, 0.9978], ["Te", 0.4879, 0.7296, 0.1225], ["Mo", 0.6553, 0.2271, 0.0619], ["Te", 0.3207, 0.8947, 0.9977], ["Te", 0.3223, 0.8947, 0.1241], ["Mo", 0.8223, 0.5602, 0.0612], ["Te", 0.4888, 0.2274, 0.9986], ["Te", 0.4878, 0.2276, 0.1243], ["Mo", 0.9884, 0.8953, 0.0617], ["Te", 0.6555, 0.5601, 0.9982], ["Te", 0.6555, 0.5612, 0.1238], ["Mo", 0.989, 0.3947, 0.0618], ["Te", 0.6562, 0.0624, 0.998], ["Te", 0.6541, 0.0598, 0.1245], ["O", 0.9682, 0.029, 0.6812], ["O", 0.222, 0.5159, 0.5242], ["Si", 0.8724, 0.311, 0.7531], ["Hf", 0.0353, 0.9786, 0.3985], ["O", 0.6511, 0.393, 0.8412], ["O", 0.6934, 0.4104, 0.4697], ["Hf", 0.4294, 0.8289, 0.4292], ["Hf", 0.5123, 0.4956, 0.722], ["Hf", 0.1186, 0.0882, 0.7206], ["Hf", 0.6, 0.7423, 0.6591], ["Hf", 0.8444, 0.532, 0.8367], ["O", 0.1348, 0.1819, 0.382], ["O", 0.3345, 0.6262, 0.2791], ["Hf", 0.8191, 0.7047, 0.5892], ["O", 0.2884, 0.8854, 0.4373], ["O", 0.7211, 0.919, 0.5197], ["O", 0.1181, 0.909, 0.6982], ["O", 0.1208, 0.3922, 0.33], ["O", 0.7102, 0.6858, 0.4837], ["O", 0.2245, 0.5969, 0.6175], ["O", 0.2378, 0.5109, 0.8034], ["O", 0.984, 0.1339, 0.5051], ["O", 0.4443, 0.6002, 0.6927], ["Si", 0.8554, 0.325, 0.6534], ["O", 0.2145, 0.4995, 0.6886], ["O", 0.8545, 0.5246, 0.3138], ["O", 0.0373, 0.6445, 0.4765], ["Si", 0.7913, 0.9201, 0.5677], ["O", 0.3186, 0.4787, 0.3968], ["Hf", 0.5141, 0.5197, 0.3775], ["Si", 0.2362, 0.1277, 0.5863], ["O", 0.9052, 0.7902, 0.7401], ["O", 0.9863, 0.6502, 0.6985], ["O", 0.1529, 0.6503, 0.3533], ["O", 0.7949, 0.2377, 0.4624], ["O", 0.2767, 0.0521, 0.6196], ["O", 0.7725, 0.361, 0.3915], ["Si", 0.8107, 0.4976, 0.3678], ["O", 0.6465, 0.0877, 0.5476], ["O", 0.8172, 0.6705, 0.8177], ["O", 0.8094, 0.3592, 0.7942], ["Hf", 0.616, 0.2682, 0.7968], ["O", 0.5654, 0.1551, 0.3907], ["O", 0.4345, 0.8487, 0.5355], ["O", 0.5018, 0.088, 0.8092], ["O", 0.9139, 0.2351, 0.6608], ["Hf", 0.6172, 0.509, 0.4987], ["O", 0.1701, 0.0722, 0.4494], ["O", 0.9211, 0.9153, 0.4527], ["Si", 0.5182, 0.9937, 0.519], ["Si", 0.4502, 0.2366, 0.7004], ["O", 0.7023, 0.797, 0.5991], ["O", 0.4218, 0.7272, 0.3679], ["Hf", 0.1176, 0.7201, 0.41], ["O", 0.2604, 0.6653, 0.4364], ["O", 0.0224, 0.3864, 0.7531], ["O", 0.5259, 0.7644, 0.4596], ["O", 0.54, 0.3198, 0.7449], ["Hf", 0.3102, 0.9679, 0.6766], ["O", 0.2418, 0.1108, 0.5296], ["O", 0.4955, 0.4506, 0.4445], ["O", 0.4566, 0.4566, 0.5369], ["O", 0.6788, 0.5379, 0.568], ["Hf", 0.2511, 0.5667, 0.3409], ["Si", 0.0674, 0.7289, 0.524], ["O", 0.9734, 0.4612, 0.6334], ["O", 0.8497, 0.0597, 0.5875], ["O", 0.5005, 0.1573, 0.6721], ["O", 0.0025, 0.1568, 0.272], ["Hf", 0.1776, 0.364, 0.7428], ["O", 0.4308, 0.0576, 0.5309], ["O", 0.8042, 0.1591, 0.7601], ["Hf", 0.0145, 0.2103, 0.3369], ["Hf", 0.0447, 0.0143, 0.5117], ["Hf", 0.1978, 0.6553, 0.8043], ["O", 0.5417, 0.0007, 0.4632], ["O", 0.3333, 0.8303, 0.8179], ["Si", 0.7878, 0.7421, 0.7765], ["Hf", 0.1178, 0.6111, 0.6794], ["Hf", 0.8152, 0.1174, 0.5058], ["O", 0.1026, 0.1927, 0.7696], ["O", 0.1618, 0.251, 0.6829], ["O", 0.4775, 0.5512, 0.3137], ["O", 0.8182, 0.3468, 0.7063], ["O", 0.9215, 0.5846, 0.4044], ["Si", 0.3312, 0.5714, 0.6499], ["Hf", 0.3043, 0.0274, 0.4793], ["O", 0.1592, 0.6978, 0.5562], ["O", 0.3073, 0.2774, 0.5943], ["O", 0.7851, 0.8692, 0.7912], ["O", 0.4315, 0.3273, 0.3719], ["Si", 0.572, 0.805, 0.3543], ["O", 0.4399, 0.7309, 0.6329], ["O", 0.3592, 0.4156, 0.7571], ["Hf", 0.3327, 0.7886, 0.5949], ["O", 0.5609, 0.9212, 0.7816], ["O", 0.0805, 0.8521, 0.3865], ["Hf", 0.0734, 0.4815, 0.5698], ["Si", 0.441, 0.9454, 0.7864], ["O", 0.0407, 0.4296, 0.4351], ["O", 0.6753, 0.4958, 0.3735], ["O", 0.3852, 0.9466, 0.735], ["Hf", 0.0115, 0.1643, 0.6342], ["Hf", 0.5573, 0.153, 0.602], ["O", 0.4078, 0.1998, 0.4489], ["O", 0.0272, 0.6022, 0.8245], ["Hf", 0.7133, 0.1293, 0.4023], ["O", 0.8942, 0.877, 0.5523], ["O", 0.2402, 0.3396, 0.4785], ["Hf", 0.5739, 0.3087, 0.4111], ["O", 0.5301, 0.2888, 0.5861], ["O", 0.0983, 0.3328, 0.5848], ["Si", 0.4769, 0.6517, 0.2765], ["O", 0.9036, 0.7673, 0.648], ["O", 0.3086, 0.1313, 0.7144], ["O", 0.6007, 0.9368, 0.3782], ["O", 0.5817, 0.7922, 0.2981], ["Hf", 0.8875, 0.4348, 0.4596], ["O", 0.6837, 0.8905, 0.6976], ["O", 0.4337, 0.9625, 0.6225], ["O", 0.7346, 0.2637, 0.6203], ["Hf", 0.294, 0.2702, 0.424], ["O", 0.9335, 0.4175, 0.5262], ["Hf", 0.7085, 0.8306, 0.4535], ["O", 0.6412, 0.7386, 0.3836], ["O", 0.1981, 0.6748, 0.7396], ["O", 0.7732, 0.0258, 0.4441], ["Hf", 0.2685, 0.386, 0.5494], ["O", 0.2198, 0.7852, 0.6517], ["O", 0.6554, 0.6426, 0.7517], ["O", 0.622, 0.5878, 0.6517], ["O", 0.9402, 0.6801, 0.554], ["O", 0.5218, 0.6378, 0.2248], ["O", 0.8598, 0.5467, 0.9038], ["O", 0.1025, 0.9844, 0.7887], ["O", 0.0856, 0.0824, 0.5865], ["O", 0.9287, 0.9934, 0.3469], ["O", 0.367, 0.4968, 0.6109], ["O", 0.8523, 0.1848, 0.3586], ["Hf", 0.2116, 0.4899, 0.4534], ["O", 0.1258, 0.8773, 0.5098], ["O", 0.4572, 0.3541, 0.6718], ["Hf", 0.5084, 0.4328, 0.6041], ["Hf", 0.7257, 0.9719, 0.758], ["Si", 0.9809, 0.7783, 0.6953], ["H", 0.8901, 0.9492, 0.3184], ["H", 0.0272, 0.2056, 0.2437], ["H", 0.6048, 0.7012, 0.2154], ["H", 0.9422, 0.5524, 0.3084], ["H", 0.0745, 0.0202, 0.8128], ["H", 0.7846, 0.5232, 0.9219], ["H", 0.319, 0.521, 0.8109], ["H", 0.0432, 0.8948, 0.7868]]}, "definitions": "The barrier for holes is the channel's valence edge less the insulator's, and that for electrons is the insulator's conduction edge less the channel's. By our own rule, the glass's valence edge passes over one filled level for every 20 anions, which in oxides usually puts it 0.2 to 0.7 eV under the highest, and with nitrogen can put it further. Its conduction edge passes over up to as many empty levels that are spread over fewer than ten atoms.", "run_times": ["r²SCAN and HSE06 on the channel in our DFT code, 2 runs (3 to 12 atoms): 17 to 235 s each on 16 vCPUs (AMD EPYC, Intel Xeon).", "melt, quench and vibrations of the glass with PET-MAD, 6 runs (102 atoms): 1,969 to 2,621 s each on 4 vCPUs (AMD EPYC).", "r²SCAN relaxation of the glass in our DFT code, 6 runs (102 atoms): 174 to 953 s each on 16 vCPUs (AMD EPYC, Intel Xeon).", "levels of the glass in our DFT code, once with HSE06 and twice with dielectric-dependent PBE0, 6 runs (102 atoms): 341 to 704 s each on 16 vCPUs (AMD EPYC, Intel Xeon).", "melt and quench of the film with PET-MAD, 16 runs (153 atoms): 991 to 2,753 s each on 4 vCPUs (AMD EPYC, Intel Xeon).", "relaxation of the sheet on the film with PET-MAD and D3, 16 runs (189 atoms): 344 to 737 s each on 4 vCPUs (AMD EPYC, Intel Xeon).", "r²SCAN+rVV10 relaxation of the stack in our DFT code, 16 runs (189 atoms): 135 to 258 s each on 16 vCPUs (AMD EPYC, Intel Xeon)."]}